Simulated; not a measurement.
{"formula": "Ag3MoO3F3", "space_group": "R3", "property": "Seebeck coefficient against doping and temperature", "of": {"carriers": "electrons"}, "method": {"name": "Boltzmann equation at a constant relaxation time, on HSE06's bands with spin–orbit coupling, as our own script fitted them to its levels and r²SCAN's", "program": "The DFT code and BoltzTraP2 26.3.1", "known_error": "In our only tests with gaps over 1 eV in r²SCAN, on three oxides and TiCoSb, whose gaps reach 2.2 eV, it fell short of all 14 measured coefficients, typically by a third."}, "notes": ["BoltzTraP2 interpolated the bands from 283 k-points that symmetry leaves distinct, and misses further points near the edges by about 1 meV.", "Each mass is that of one parabolic band with as many electrons and the same conductivity or Seebeck coefficient.", "While one sign of carrier conducts, the coefficient depends on how the relaxation time changes with energy, and not on its length. The second set of values has scattering in proportion to the density of states, which in doped crystals missed measurements by more, nearly always falling short, and sometimes had the wrong sign.", "The highest power factor is sought among the dopings of 10¹⁷ to 10²¹ per cm³ that give the coefficient the carriers' own sign, and leave the Fermi level within 0.5 eV of the gap.", "Doping only moves the Fermi level in the static crystal's bands, which is crude at 10²¹ per cm³. Phonon drag and polarons are left out, and whether the crystal can be so doped or so heated isn't calculated.", "The remaining notes are on the crystal's structure and ground state.", "r²SCAN puts Cu's and Ag's filled d levels too high, so such a compound's gap is typically 0.8 to 1.5 eV too narrow, and can close."], "caution": "Some of these results are doubtful; see the notes after them.", "values": {"net_doping_per_cm3": [1e+18, 1e+19, 1e+20, 1e+21], "seebeck_coefficient_microvolt_per_K": {"300 K": [-611, -413, -218, -51], "600 K": [-676, -478, -280, -92], "900 K": [-711, -513, -315, -120]}, "seebeck_coefficient_with_scattering_by_density_of_states_microvolt_per_K": {"300 K": [-584, -387, -197, -42], "600 K": [-656, -458, -262, -73], "900 K": [-689, -491, -293, -95]}, "seebeck_coefficient_by_axis_microvolt_per_K": {"a": {"300 K": [-612, -414, -218, -51], "600 K": [-677, -478, -281, -91], "900 K": [-711, -513, -315, -120]}, "c": {"300 K": [-584, -386, -191, -51], "600 K": [-660, -462, -266, -104], "900 K": [-714, -516, -320, -145]}}, "conductivity_over_relaxation_time_1e18_per_ohm_m_s": {"300 K": [0.023, 0.23, 2.3, 21], "600 K": [0.021, 0.21, 2.1, 19], "900 K": [0.019, 0.19, 1.9, 17]}, "conductivity_over_relaxation_time_by_axis_1e18_per_ohm_m_s": {"a": {"300 K": [0.033, 0.33, 3.3, 30], "600 K": [0.032, 0.32, 3.1, 28], "900 K": [0.029, 0.28, 2.8, 25]}, "c": {"300 K": [0.0017, 0.017, 0.16, 1.0], "600 K": [0.0013, 0.013, 0.13, 1.0], "900 K": [0.0012, 0.012, 0.11, 1.0]}}, "fermi_level_above_the_conduction_band_bottom_eV": {"300 K": [-0.12, -0.06, 0.0, 0.15], "600 K": [-0.29, -0.17, -0.05, 0.14], "900 K": [-0.48, -0.3, -0.12, 0.11]}, "conductivity_mass_in_electron_masses": {"300 K": [1.2, 1.2, 1.2, 1.4], "600 K": [1.3, 1.3, 1.3, 1.5], "900 K": [1.5, 1.5, 1.5, 1.7]}, "seebeck_mass_in_electron_masses": {"300 K": [2.5, 2.5, 2.4, 1.7], "600 K": [2.1, 2.1, 2.0, 1.6], "900 K": [1.8, 1.8, 1.8, 1.5]}, "highest_power_factor_over_relaxation_time_1e10_W_per_m_K2_s": {"300 K": 12, "600 K": 22, "900 K": 29}, "doping_at_that_power_factor_per_cm3": {"300 K": 2e+20, "600 K": 4e+20, "900 K": 5e+20}, "seebeck_coefficient_at_that_power_factor_microvolt_per_K": {"300 K": -161, "600 K": -170, "900 K": -181}, "gap_of_these_bands_eV": 3.23}, "structure": {"cell": {"a": 5.918, "c": 13.725}, "sites": [["Ag", "3a", 0, 0, 0], ["Ag", "3a", 0, 0, 0.2258], ["Ag", "3a", 0, 0, 0.4858], ["Mo", "3a", 0, 0, 0.7522], ["O", "9b", 0.0285, 0.2842, 0.8062], ["F", "9b", 0.0928, 0.6929, 0.313]], "relaxed_in": "r²SCAN", "starting_structure": "a calculated one from the Open Quantum Materials Database"}, "ground_state": {"method": "r²SCAN", "program": "dft", "energy_above_hull_meV_per_atom": 0, "magnetic_order": "none"}, "notes_on_the_results": {"notes": ["The bands are r²SCAN's, corrected by a fit to HSE06's own levels at 38 k-points. Near the edges the fit misses a point that is left out of it by about 2 meV, on average.", "The bands have a gap of 3.23 eV, against a gap of 2.05 eV in r²SCAN with spin–orbit coupling.", "Within 0.3 eV of their bottom, the conduction bands have minima at the zone-boundary point k = (0, 0, 1.5) (one valley). Here k is in the reciprocal axes of the conventional cell. Valleys with a barrier of under 15 meV between them count as one.", "The values without an axis are for grains of all orientations side by side. It can conduct under 5% as well along c as it does at best, so the coefficient there is of little use."]}, "run_times": {"this_property": ["r²SCAN+SOC single point with band energies, 4 runs (10 atoms, 4×4×4 k-mesh): from 10 s (bands at 60 k-points) to 24 s (bands at 119 k-points) on 16 vCPUs (AMD EPYC), summing to 67 s.", "r²SCAN+SOC single point with band energies (10 atoms, 4×4×4 k-mesh, bands at 6 k-points): 14 s on 4 vCPUs (AMD EPYC).", "Gaussian-process model of a hybrid's correction to the bands, 3 runs: 2 to 3 s each on 4 vCPUs (AMD EPYC), summing to 8 s.", "HSE06+SOC single point with band energies, 2 runs (10 atoms, 3×3×3 k-mesh, light settings): 73 s (bands at 14 k-points) and 2.3 min (bands at 18 k-points) on 16 vCPUs (AMD EPYC).", "BoltzTraP2, band interpolation and Boltzmann transport (10 atoms, 22 bands, 283 irreducible k-points): 12 s on 4 vCPUs (AMD EPYC).", "BoltzTraP2, band interpolation and search for valleys (10 atoms, 22 bands, 283 irreducible k-points): 4 s on 4 vCPUs (AMD EPYC).", "Together these used 77 vCPU-minutes."]}}